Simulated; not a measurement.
{"material": "LuAu3", "space_group": "Pmmn (59)", "method": "Plane-wave PAW DFT in our DFT code, on a perfect, fully ordered crystal, which may really be disordered, or stable only at another pressure or temperature. The main method, r²SCAN, relaxed it at 0 K within its space group, and searched its primitive cell for a lower electronic or magnetic state. Its Fermi surface is in r²SCAN, PBEsol, LAK (the meta-GGA of Lebeda, Aschebrock and Kümmel), HSE06 and r²SCAN with spin–orbit coupling, all from that structure and any moments, with no further search. Spin–orbit coupling is left out unless it's named. The interpolated bands were cut into sheets at a row of energies, for a thermal mean at 295 K, and Chambers's formula was summed over the electrons' semiclassical orbits on them, without magnetic breakdown. Except in any section on phonons, the scattering isn't calculated. Every state is assumed to have either the same mean free path λ or the same relaxation time, whose size then cancels from the weak-field Hall coefficient. In PBEsol, HSE06 and r²SCAN with spin–orbit coupling the sheets are the program's coarser ones, since the run with the usual ones failed. The Hall tensors for assumed scattering in PBEsol, HSE06 and r²SCAN with spin–orbit coupling, at 295 K, and any bands' parts of them, come instead from further runs, in which our own code summed the weak-field limit of Chambers's formula over the sheets' triangles, with no orbits. Those sheets were cut at the usual accuracy, though in PBEsol, HSE06 and r²SCAN with spin–orbit coupling without the program's optional refinement.", "definitions": "The Hall tensor R is that of E = (R B) × J, and is negative for electrons. Its mean is a third of its trace. The Hall density is 1/|eR|, from that mean, and counts the carriers only for a single round pocket. ρλ is the resistivity times an equal path, and its mean is that of the mean conductivity. The Hall mobility is the size of the mean R over the mean resistivity, so in an anisotropic metal it mixes directions. It's left out where the anisotropy is extreme, or puts it above the mobility for every choice of axes. The ballistic conductance is per area of the named plane. x lies along a, y in the plane of a and b, and z at right angles to both.", "tests": "Our tests, as shares of a Hall tensor's largest component (or of 0.5e-10 m³/C, if that is more), for assumed scattering: in the main method, finer meshes and sheets moved about 4,000 metals' tensors at 0 K by a median 0.3%, about one in 100 by over 10%, and the worst by 56%. Our own sum over the triangles stands in for the orbits where the usual sheets failed, where ρλ differs over tenfold between directions, or where the tensors at 0 and 295 K lie very far apart. In PBEsol, VASP with BoltzTraP2 repeated 131 cells of up to 8 atoms within a median 2.5% for equal paths and 5% for equal times, though a tenth were over about 20% off, and the worst 73%. The finer settings moved the mean transverse magnetoresistance at 100 T nm by a median 0.3% of itself and up to 20%, where it's over 0.001%. HSE06's k-mesh is twice as coarse as the others', and neither it nor the phonons' meshes were tested.", "lab_check": "Our Hall coefficients missed their lab check, which was fixed beforehand for equal paths. In 15 nonmagnetic compounds at room temperature, two of them silicides and none an aluminide, the main method's differed from the measured ones by a median 59%, with one sign wrong, and 5 of 14 elements' signs were wrong too. For equal times the compounds' differed by 57%, with no sign wrong. With the phonons' own scattering they differed by 39%, with no sign wrong, in the 14 that gave a value. Most of the measurements are of films or were read off figures, and three doubtful ones were left out. Other studies of three of our worst misses, which we looked for only afterwards, differ from those used by up to tenfold and lie nearer to ours, so these figures may overstate our errors up to twofold.", "series": ["The Au–Lu system: Hall coefficients", "Crystals in Pmmn with 2+4 Au and 2 X in the primitive cell: Hall coefficients"], "doubts": ["Some of these results are doubtful; see the notes after them."], "with_the_phonons'_scattering": "Its phonons weren't calculated, so its stability is unchecked too.", "Hall_coefficient_at_295_K_for_assumed_scattering_1e-10_m3_C": {"r²SCAN": {"equal_mean_free_paths": {"field along a": -0.493, "field along b": 0.268, "field along c": 2.33, "mean": 0.701}, "equal_relaxation_times": {"field along a": -2.72, "field along b": -2.78, "field along c": 0.291, "mean": -1.74}}, "PBEsol": {"equal_mean_free_paths": {"field along a": -0.798, "field along b": 0.432, "field along c": 2.13, "mean": 0.59}, "equal_relaxation_times": {"field along a": -3.0, "field along b": -2.73, "field along c": -0.061, "mean": -1.93}}, "LAK": {"equal_mean_free_paths": {"field along a": -0.173, "field along b": 0.21, "field along c": 2.66, "mean": 0.9}, "equal_relaxation_times": {"field along a": -2.69, "field along b": -2.8, "field along c": 0.499, "mean": -1.66}}, "HSE06": {"equal_mean_free_paths": {"field along a": -0.629, "field along b": 0.372, "field along c": 2.15, "mean": 0.632}, "equal_relaxation_times": {"field along a": -2.5, "field along b": -2.8, "field along c": 0.205, "mean": -1.7}}, "r²SCAN with spin–orbit coupling": {"equal_mean_free_paths": {"field along a": -1.17, "field along b": 0.286, "field along c": 2.21, "mean": 0.442}, "equal_relaxation_times": {"field along a": -3.31, "field along b": -3.29, "field along c": 0.08, "mean": -2.17}}}, "its_mean_for_equal_paths": {"sign": "All 5 methods with a value have it positive, though they share that assumption.", "range_across_methods_1e-10_m3_C": 0.458, "as_percent_of_their_mean_size": 70.0, "equal_times_give_the_opposite_sign_in": ["r²SCAN", "PBEsol", "LAK", "HSE06", "r²SCAN with spin–orbit coupling"]}, "by_band_in_r²SCAN_for_equal_paths": {"about": "The bands near the Fermi level, upwards in energy, but for those with next to no part. Two that a screw axis sticks together on a face of the zone count as one.", "bands": [{"percent_of_the_conductivity": 55.9, "part_of_the_mean_Hall_coefficient_1e-10_m3_C": 5.39}, {"percent_of_the_conductivity": 44.1, "part_of_the_mean_Hall_coefficient_1e-10_m3_C": -4.69}]}, "magnetoresistance": {"about": "The rise of the resistivity in a field, in % and to no finer than 0.001, for equal paths. It depends only on the field times the path. A mean is over fields and currents along x, y and z. These values have no lab check.", "transverse_mean": {"r²SCAN": {"100 T nm": 2.8, "1000 T nm": 63.0}, "PBEsol": {"100 T nm": 2.9, "1000 T nm": 64.0}, "LAK": {"100 T nm": 2.6, "1000 T nm": 63.0}, "HSE06": {"100 T nm": 2.9, "1000 T nm": 63.0}, "r²SCAN with spin–orbit coupling": {"100 T nm": 2.9, "1000 T nm": 63.0}}, "longitudinal_mean": {"r²SCAN": {"100 T nm": 1.2, "1000 T nm": 17.0}, "PBEsol": {"100 T nm": 1.3, "1000 T nm": 18.0}, "LAK": {"100 T nm": 1.1, "1000 T nm": 17.0}, "HSE06": {"100 T nm": 1.3, "1000 T nm": 18.0}, "r²SCAN with spin–orbit coupling": {"100 T nm": 1.1, "1000 T nm": 16.0}}, "in_r²SCAN_at_100_T_nm": {"field along x": {"current along x": 0.9, "current along y": 3.7, "current along z": 3.0}, "field along y": {"current along x": 0.92, "current along y": 1.4, "current along z": 2.7}, "field along z": {"current along x": 2.4, "current along y": 3.9, "current along z": 1.3}}}, "Fermi_surface": {"r²SCAN": {"rho_lambda_1e-16_ohm_m2": {"along a": 13.6, "along b": 12.4, "along c": 18.2, "mean": 14.4}, "mean_speed_1e5_m_s": 8.56, "ballistic_conductance_1e15_S_m2": {"(001)": 0.415, "(100)": 0.543, "(010)": 0.571, "(110)": 0.543, "(101)": 0.506, "(011)": 0.519, "(111)": 0.525}}, "PBEsol": {"rho_lambda_1e-16_ohm_m2": {"along a": 13.4, "along b": 12.1, "along c": 18.2, "mean": 14.1}, "mean_speed_1e5_m_s": 8.12, "ballistic_conductance_1e15_S_m2": {"(001)": 0.415, "(100)": 0.553, "(010)": 0.586, "(110)": 0.553, "(101)": 0.513, "(011)": 0.529, "(111)": 0.532}}, "LAK": {"rho_lambda_1e-16_ohm_m2": {"along a": 14.3, "along b": 12.8, "along c": 18.1, "mean": 14.7}, "mean_speed_1e5_m_s": 8.68, "ballistic_conductance_1e15_S_m2": {"(001)": 0.416, "(100)": 0.52, "(010)": 0.554, "(110)": 0.527, "(101)": 0.492, "(011)": 0.508, "(111)": 0.513}}, "HSE06": {"rho_lambda_1e-16_ohm_m2": {"along a": 13.0, "along b": 11.9, "along c": 18.7, "mean": 14.0}, "mean_speed_1e5_m_s": 9.58, "ballistic_conductance_1e15_S_m2": {"(001)": 0.408, "(100)": 0.568, "(010)": 0.596, "(110)": 0.564, "(101)": 0.521, "(011)": 0.532, "(111)": 0.538}}, "r²SCAN with spin–orbit coupling": {"rho_lambda_1e-16_ohm_m2": {"along a": 13.3, "along b": 12.8, "along c": 19.1, "mean": 14.6}, "mean_speed_1e5_m_s": 8.05, "ballistic_conductance_1e15_S_m2": {"(001)": 0.396, "(100)": 0.545, "(010)": 0.552, "(110)": 0.542, "(101)": 0.504, "(011)": 0.503, "(111)": 0.519}}}, "at_0_K": {"Hall_coefficient_1e-10_m3_C": {"r²SCAN": {"equal_mean_free_paths": {"field along a": -0.148, "field along b": 0.479, "field along c": 2.75, "mean": 1.03}, "equal_relaxation_times": {"field along a": -2.76, "field along b": -2.74, "field along c": 0.323, "mean": -1.73}}}, "largest_change_of_a_component_with_finer_meshes_and_sheets_in_r²SCAN": {"equal_mean_free_paths": {"1e-10_m3_C": 0.002, "percent_of_the_largest_component": 0.1}, "equal_relaxation_times": {"1e-10_m3_C": 0.004, "percent_of_the_largest_component": 0.2}}}, "copper_calculated_likewise": {"Hall_coefficient_at_295_K_1e-10_m3_C": {"with_the_phonons'_scattering": {"r²SCAN": -0.399, "PBEsol": -0.389, "RPBE": -0.477}, "equal_mean_free_paths": {"r²SCAN": -0.357, "PBEsol": -0.358, "LAK": -0.35, "HSE06": -0.375}, "equal_relaxation_times": {"r²SCAN": -0.452, "PBEsol": -0.453, "LAK": -0.444, "HSE06": -0.472}}, "transverse_magnetoresistance_at_100_T_nm_percent": {"r²SCAN": 0.027, "PBEsol": 0.027, "LAK": 0.027, "HSE06": 0.028}}, "structure_in_r²SCAN": {"conventional_cell": {"lengths_A": [4.9531, 6.0403, 5.0843], "angles_deg": [90.0, 90.0, 90.0]}, "primitive_vectors_A": [[4.9531, 0.0, 0.0], [0.0, 6.0403, 0.0], [0.0, 0.0, 5.0843]], "fractional_sites": [["Lu", 0.0, 0.0, 0.1554], ["Lu", 0.5, 0.5, 0.8446], ["Au", 0.0, 0.5, 0.1625], ["Au", 0.5, 0.0, 0.8375], ["Au", 0.0, 0.2548, 0.6611], ["Au", 0.0, 0.7452, 0.6611], ["Au", 0.5, 0.7548, 0.3389], ["Au", 0.5, 0.2452, 0.3389]]}, "notes_on_the_results": {"doubts": ["The mean Hall coefficient's sign depends on the scattering: r²SCAN's for equal paths is the opposite of that for equal times, and so may be wrong.", "In r²SCAN its bands' parts of the mean Hall coefficient for equal paths nearly cancel, so unequal scattering could change even its sign."]}, "run_times": ["r²SCAN relaxation of the crystal, with a search for lower electronic states, in our DFT code (8 atoms): 106 s on 32 vCPUs (AMD EPYC).", "r²SCAN Fermi sheets at 295 K, with their orbits in a magnetic field, in our DFT code (8 atoms): 179 s on 16 vCPUs (AMD EPYC).", "r²SCAN Fermi sheets at 0 K, with their orbits in a magnetic field, in our DFT code, 2 runs (8 atoms): 36 to 114 s each on 16 vCPUs (AMD EPYC, Intel Xeon).", "PBEsol Fermi sheets at 295 K, with their orbits in a magnetic field, in our DFT code, in which at least one calculation stopped for want of memory: 102 s on 16 vCPUs (AMD EPYC 9755).", "PBEsol Fermi sheets at 295 K, with their orbits in a magnetic field, in our DFT code (8 atoms): 31 s on 16 vCPUs (AMD EPYC).", "LAK Fermi sheets at 295 K, with their orbits in a magnetic field, in our DFT code (8 atoms): 209 s on 16 vCPUs (Intel Xeon).", "HSE06 Fermi sheets at 295 K, with their orbits in a magnetic field, in our DFT code, in which at least one calculation stopped for want of memory: 281 s on 16 vCPUs (AMD EPYC 9755).", "HSE06 Fermi sheets at 295 K, with their orbits in a magnetic field, in our DFT code (8 atoms): 91 s on 16 vCPUs (Intel Xeon).", "r²SCAN with spin–orbit coupling Fermi sheets at 295 K, with their orbits in a magnetic field, in our DFT code, in which at least one calculation stopped for want of memory: 191 s on 16 vCPUs (Intel Xeon).", "r²SCAN with spin–orbit coupling Fermi sheets at 295 K, with their orbits in a magnetic field, in our DFT code (8 atoms): 146 s on 16 vCPUs (AMD EPYC 9755).", "PBEsol Fermi sheets at 295 K, for the sum over their triangles, in our DFT code (8 atoms): 79 s on 16 vCPUs (Intel Xeon).", "HSE06 Fermi sheets at 295 K, for the sum over their triangles, in our DFT code (8 atoms): 77 s on 16 vCPUs (AMD EPYC).", "r²SCAN with spin–orbit coupling Fermi sheets at 295 K, for the sum over their triangles, in our DFT code (8 atoms): 81 s on 16 vCPUs (AMD EPYC)."]}